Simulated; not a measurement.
{"formula": "Hg2Cd3SeS4", "space_group": "I-4m2", "property": "phonon spectrum", "method": {"name": "harmonic phonons by finite displacements in r²SCAN+rVV10", "program": "Our DFT code for the forces and phonopy 4.13 for the interpolation, with our own scripts for the force constants and sums", "known_error": "In our tests of r²SCAN, 11 of 136 crystals with a measured structure had an imaginary mode, and in 7 crystals whose lowest mode was at 20i to 73i cm⁻¹, VASP's lay within 9 cm⁻¹ of it."}, "notes": ["The LO–TO splitting is from Born charges and ε∞ found by perturbation theory in our DFT code with r²SCAN.", "The optical frequencies at Γ are without the shift of the longitudinal modes.", "The dispersion's lines are in the reciprocal axes of the conventional cell, and run from Γ up to the wave that doubles the primitive cell. A point with * is interpolated, which is least sure for the lowest branches, and can make a real mode imaginary. At ζ = 0 the longitudinal modes have their shift for that direction. On a superlattice under 10 Å across, a low mode with * can be off by half or more, as one was in our test of HfVGe. Here the interpolation may well make the lowest modes too soft.", "A negative frequency is an imaginary one.", "Wavevectors q are in the reciprocal axes of the conventional cell.", "The values leave out spin–orbit coupling."], "caution": "Some of these results are doubtful; see the notes after them.", "structure": {"cell": {"a": 4.186, "c": 29.56}, "sites": [["Hg", "4e", 0, 0, 0.1953], ["Cd", "2a", 0, 0, 0], ["Cd", "4e", 0, 0, 0.4029], ["Se", "2c", 0, 0.5, 0.25], ["S", "4f", 0, 0.5, 0.0486], ["S", "4f", 0, 0.5, 0.6455]], "relaxed_in": "r²SCAN+rVV10", "starting_structure": "a calculated one, made by putting other elements into a structure from the Materials Project or the Crystallography Open Database and relaxing it with the learned potential PET-OMat"}, "values": {"has_imaginary_modes": null, "highest_frequency_cm-1": 296, "optical_frequencies_at_gamma_cm-1": [9, 9, 30, 30, 42, 42, 50, 50, 70, 74, 112, 134, 143, 143, 167, 218, 218, 236, 243, 243, 260, 260, 273, 273, 275, 282, 287], "highest_longitudinal_frequency_at_gamma_cm-1": 288, "frequencies_at_zone_boundary_cm-1": {"q = (0, 0, 1)": [8, 8, 18, 18, 25, 25, 34, 42, 42, 43, 50, 50, 92, 106, 135, 143, 143, 182, 218, 218, 243, 243, 260, 260, 273, 273, 275, 275, 287, 289], "q = (1/2, 1/2, 0)": [14, 14, 22, 33, 43, 52, 56, 57, 62, 63, 95, 122, 123, 144, 144, 176, 178, 178, 262, 264, 266, 269, 273, 273, 274, 282, 282, 285, 287, 290], "q = (1/2, 0, 1/2)": [14, 17, 25, 29, 40, 41, 43, 43, 54, 56, 87, 101, 115, 129, 130, 147, 169, 179, 218, 248, 254, 255, 255, 256, 257, 263, 282, 291, 296, 296]}, "dispersion_cm-1": {"(ζ, 0, 0)": {"ζ = 0": [0, 0, 0, 9, 9, 30, 31, 42, 42, 50, 50, 70, 74, 112, 134, 143, 157, 167, 218, 229, 236, 243, 260, 260, 271, 273, 275, 279, 282, 287], "ζ = 1/2*": [14, 17, 26, 28, 40, 41, 43, 43, 54, 56, 87, 101, 115, 129, 130, 147, 169, 179, 218, 248, 253, 255, 255, 256, 257, 263, 282, 291, 296, 296], "ζ = 1": [8, 8, 18, 18, 25, 25, 34, 42, 42, 43, 50, 50, 92, 106, 135, 143, 143, 182, 218, 218, 243, 243, 260, 260, 273, 273, 275, 275, 287, 289]}, "(ζ, ζ, 0)": {"ζ = 0": [0, 0, 0, 9, 9, 30, 31, 42, 42, 50, 50, 70, 74, 112, 134, 143, 157, 167, 218, 229, 236, 243, 260, 260, 271, 273, 275, 279, 282, 287], "ζ = 1/4*": [-31, 14, 19, 35, 39, 39, 58, 62, 75, 76, 80, 99, 100, 116, 129, 163, 169, 169, 240, 243, 251, 252, 258, 265, 269, 277, 278, 282, 286, 289], "ζ = 1/2": [14, 14, 22, 33, 43, 52, 56, 57, 62, 63, 95, 122, 123, 144, 144, 176, 178, 178, 262, 264, 266, 269, 273, 273, 274, 282, 282, 285, 287, 290]}, "(0, 0, ζ)": {"ζ = 0": [0, 0, 0, 9, 9, 30, 30, 42, 42, 50, 50, 70, 74, 112, 134, 143, 143, 182, 218, 218, 243, 243, 260, 260, 273, 273, 274, 275, 287, 288], "ζ = 1/2*": [7, 7, 12, 12, 19, 28, 28, 42, 42, 50, 50, 56, 86, 110, 134, 143, 143, 182, 218, 218, 243, 243, 260, 260, 273, 273, 275, 275, 287, 288], "ζ = 1": [8, 8, 18, 18, 25, 25, 34, 42, 42, 43, 50, 50, 92, 106, 135, 143, 143, 182, 218, 218, 243, 243, 260, 260, 273, 273, 275, 275, 287, 289]}}, "density_of_states": {"bin_width_cm-1": 20, "percent_of_modes": [5, 9, 11, 7, 4, 5, 5, 3, 8, 0, 1, 3, 12, 12, 12], "percent_imaginary": 2.6}, "mean_frequency_cm-1": null, "zero_point_energy_meV_per_atom": null, "vibrational_entropy_J_per_K_mol_atoms": null, "isochoric_heat_capacity_J_per_K_mol_atoms": null}, "ground_state": {"method": "r²SCAN+rVV10", "program": "our DFT code", "energy_above_hull_meV_per_atom": 20, "magnetic_order": "none"}, "notes_on_the_results": {"notes": ["The force constants are from frozen waves at 4 distinct wavevectors, on a superlattice that is at least 8 Å across. One 10.5 Å across wasn't run, since it might have passed our limits on one calculation's memory, time or number of runs. One further wave was calculated apart, and the interpolation doesn't use it.", "It isn't settled whether any mode is imaginary. Although no mode is imaginary at the wavevectors that were calculated, the interpolation makes 2.6% of the modes between them imaginary, down to 31i cm⁻¹. Calculated directly at q = (1/3, 1/3, 0), where it gave 29i, the lowest mode is 21 cm⁻¹. At its other dips, calculated directly, the lowest mode is 20 cm⁻¹ at q = (1/6, 1/6, 2/3).", "The zone's boundary is listed only where a wave doubles the cell. The softest mode there has 84% of its kinetic energy on Hg and 11% on Se, and moves the atoms mostly perpendicular to c. Hg moves furthest.", "The sums over the modes don't count as values, since they need every mode to be real, which is in doubt. With every imaginary mode, which is 2.6% of all, taken as a real one of the same size, the sums over the zone give a mean frequency of 154 cm⁻¹, a zero-point energy of 28.6 meV per atom, and at 298 K an entropy of 41.7 and a heat capacity of 23.4 J/(K·mol of atoms). The lowest gap in the spectrum runs from 182 to 218 cm⁻¹.", "The remaining notes are on the crystal's structure and ground state.", "In r²SCAN+rVV10, a gap as narrow as this crystal's is often half the real one, or less."]}, "run_times": {"this_property": ["Our DFT code, r²SCAN+rVV10 single point, 2 runs (10 atoms): 27 s (200 k-points) and 50 s (240 k-points) on 4 vCPUs (AMD EPYC).", "Our DFT code, r²SCAN+rVV10 single point, 78 runs: from 17 s (10 atoms, 200 k-points) to 4.2 min (60 atoms, 40 k-points) on 16 vCPUs, summing to 1.8 h.", "Our DFT code, r²SCAN DFPT permittivity and Born charges with their ground state (10 atoms, 243 k-points, further k-points of its own for the field's response): 78 s on 16 vCPUs (AMD EPYC).", "phonopy, phonon spectrum and thermal properties from given force constants (10 atoms): 3 s on 4 vCPUs (AMD EPYC).", "phonopy, phonon density of states from given force constants (10 atoms): 2 s on 4 vCPUs (AMD EPYC).", "phonopy, phonon dispersion from given force constants (10 atoms): 2 s on 4 vCPUs (AMD EPYC).", "Together these used 29 vCPU-hours."]}}